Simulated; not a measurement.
{"material": "amorphous Sb₂₇S₇₃", "nominal_atomic_percent": {"S": 73.0, "Sb": 27.0}, "how_its_cells_were_made": "A learned potential (a NEP) cooled 6 melts of about 100 atoms (starting temperature 1200 K) at 0.7 to 2.1 K/ps, under 0.3 GPa, and another, PET-MAD, annealed them. VASP, in r²SCAN+rVV10 without spin, then relaxed each glass's atoms and volume at 0 K. The melts were cooled under a load, which was chosen to bring six trial glasses near their measured densities. So fast a quench leaves more disorder than a real glass has, and the composition may really crystallise or unmix.", "cell": "Number 5 of 5. One cell's values scatter about the glass's.", "atoms_in_the_cell": {"S": 75, "Sb": 28}, "structure": {"method": "A learned potential's quench, last relaxed in r²SCAN+rVV10 by our DFT code.", "cubic_cell_side_angstrom": 14.002, "positions_angstrom": {"S": [[0.24, 2.23, 4.9], [12.02, 1.11, 13.59], [3.51, 9.85, 2.62], [13.86, 4.11, 12.95], [13.34, 5.52, 6.52], [8.06, 13.45, 2.29], [13.22, 1.24, 10.14], [10.36, 5.09, 4.3], [3.52, 6.07, 4.16], [0.9, 1.09, 8.96], [5.66, 4.04, 6.46], [7.58, 9.23, 1.48], [3.03, 9.94, 9.43], [9.93, 1.95, 3.75], [13.09, 12.82, 7.18], [9.21, 13.58, 6.19], [3.24, 5.41, 12.17], [9.28, 6.02, 1.21], [0.07, 10.05, 1.7], [1.25, 8.49, 5.04], [1.3, 5.29, 9.25], [1.21, 11.92, 4.17], [0.37, 12.64, 13.4], [5.79, 9.5, 7.46], [12.65, 7.64, 10.59], [5.38, 3.27, 10.47], [6.45, 7.7, 6.65], [5.96, 10.93, 6.05], [4.22, 4.73, 2.77], [7.85, 0.93, 8.83], [12.46, 7.8, 4.04], [11.56, 6.33, 7.16], [5.5, 1.9, 1.69], [6.69, 9.62, 11.93], [4.61, 13.16, 3.71], [12.67, 10.92, 11.53], [6.01, 0.2, 8.28], [10.46, 10.11, 5.44], [3.07, 12.74, 7.18], [5.92, 2.36, 5.35], [2.46, 0.46, 6.31], [11.82, 9.95, 8.2], [9.08, 8.03, 9.7], [3.02, 10.6, 13.02], [7.05, 5.87, 4.05], [5.98, 12.4, 9.28], [12.46, 13.34, 3.46], [10.9, 11.7, 0.89], [3.94, 3.71, 7.58], [3.24, 8.1, 10.49], [9.59, 11.67, 10.08], [5.57, 11.83, 0.65], [1.1, 10.41, 9.9], [2.53, 1.17, 10.03], [13.05, 7.14, 0.21], [11.43, 2.3, 7.22], [8.48, 4.72, 9.65], [10.3, 5.25, 12.42], [5.61, 12.89, 11.23], [2.99, 8.98, 5.92], [12.42, 9.66, 4.95], [10.21, 2.02, 10.78], [0.25, 4.72, 2.61], [9.65, 10.95, 3.79], [9.57, 12.73, 11.76], [4.56, 7.03, 9.4], [6.47, 5.0, 13.76], [10.04, 9.0, 12.9], [0.16, 4.22, 7.91], [3.36, 0.14, 13.35], [2.71, 6.44, 13.88], [8.77, 2.18, 0.21], [7.37, 1.54, 12.92], [1.16, 1.28, 1.66], [10.0, 5.23, 6.29]], "Sb": [[9.08, 7.06, 3.35], [4.78, 3.47, 12.89], [1.7, 4.29, 0.65], [7.4, 3.77, 1.66], [6.57, 11.62, 2.98], [1.61, 8.3, 2.51], [5.47, 7.72, 4.36], [0.53, 1.12, 13.24], [3.51, 11.42, 5.11], [3.06, 6.01, 7.62], [4.08, 2.36, 3.57], [13.21, 2.38, 2.67], [12.0, 8.74, 1.69], [11.48, 0.24, 8.5], [10.0, 13.48, 3.9], [11.89, 4.98, 0.33], [13.8, 8.6, 8.67], [3.03, 12.16, 0.99], [10.96, 9.5, 10.45], [9.2, 2.09, 6.13], [3.15, 12.61, 11.45], [5.44, 9.35, 0.07], [11.95, 12.73, 13.0], [8.2, 7.56, 11.94], [7.74, 2.62, 10.65], [10.88, 4.31, 10.23], [8.7, 10.95, 13.77], [0.21, 13.84, 5.31]]}}, "density": {"method": "The volume that VASP's r²SCAN+rVV10 gave after the learned potential's quench.", "known_error": "It was about 4% under the measured density in 32 chalcogenide glasses and films.", "g_per_cm3": 3.52}, "thermal_conductivity": {"method": "Calculated by the harmonic theory of Allen and Feldman, in r²SCAN+rVV10 without spin, by our plane-wave PAW DFT code. That relaxed the cell's atoms again at its volume, to 0.003 eV/Å, and found its force constants by perturbation theory, at 300 eV and Γ. They were interpolated to 4×4×4 wavevectors. The long-ranged forces of the Born charges are left out in this cell, where the filled and empty levels at that k-point, which may be a defect's, lie within 0.5 eV, and the levels there are smeared by 0.05 eV. A mode's diffusivity sums its couplings to the others by the heat flux, and we gave that sum's delta function a Gaussian's standard deviation of 0.49 meV, which is four spacings of the lower half of the modes. The modes have Bose–Einstein statistics, and the structure is frozen at every temperature. Anharmonicity, the long free paths of sound waves, any electrons' heat and a film's interfaces are left out.", "known_error": "It usually reads low, and it failed its check on changes. For about 35 chalcogenide glasses and films at room temperature, it gave a median of about 0.75 of the measured value, and 0.6 to 1.15 for eight in ten. Most bulk selenides read about 0.7, as did Ge₂Sb₂Te₅, the best-measured film, while one laboratory's films and two Te-rich glasses mostly read high. It followed the changes among bulk Ge–Ga–Se glasses, but among like tellurides it did worse than assuming none. Other temperatures are unchecked, and many such glasses soften or crystallise below 600 K.", "cautions": ["Some of these results are doubtful; see the notes after them."], "at_300_k_w_per_m_k": 0.182, "along_x_y_and_z_at_300_k_w_per_m_k": [0.216, 0.157, 0.173], "by_temperature_w_per_m_k": {"100 K": 0.154, "150 K": 0.169, "200 K": 0.176, "250 K": 0.18, "300 K": 0.182, "400 K": 0.184, "500 K": 0.185, "600 K": 0.186}, "notes_on_the_results": {"cautions": ["In this cell, some interpolated modes away from Γ are imaginary, and are left out."]}}, "notes_on_the_results": {"remarks": ["1 of the 6 melts showed Bragg peaks at first, and ended amorphous only when cooled again, faster.", "One melt gave no relaxation. The relaxation stalled."]}, "run_times": ["r²SCAN+rVV10 relaxation, perturbation theory and Allen–Feldman sums in our DFT code (103 atoms): 493 s on 16 vCPUs (AMD EPYC)."]}